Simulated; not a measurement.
{"formula": "TaRu5", "space_group": "P-62m", "property": "electric field gradients and quadrupole couplings", "method": {"name": "r²SCAN", "program": "dft", "known_error": "In our tests on 74 crystals, 83 quadrupole couplings of various elements lay typically 10% from the measured ones, and within 25% four times in five, though small ones can be far off."}, "notes": ["The gradients are for atoms at rest. Vzz is the tensor's principal value of largest size. A coupling is the size of eQVzz/h, for the isotope's tabulated quadrupole moment Q (Stone, IAEA, INDC(NDS)-0833, 2021). A site's number counts its element's sites in the structure's order.", "Spin–orbit coupling is left out, which can move the gradients at and beside Ta. In our tests it moved some heavy elements' by next to nothing, and Bi's in Bi₂Se₃ by over half."], "caution": "Some of these results are doubtful; see the notes after them.", "values": {"sites": {"Ta": {"Vzz_1e21_V_per_m2": -2.46, "asymmetry": 0.0, "isotope": "181Ta", "quadrupole_coupling_size_MHz": 189, "highest_NQR_line_MHz": 40.5}, "Ru1": {"Vzz_1e21_V_per_m2": -1.85, "asymmetry": 0.0, "Vzz_axis": "along c", "isotope": "101Ru", "quadrupole_coupling_size_MHz": 20.6, "highest_NQR_line_MHz": 6.18}, "Ru2": {"Vzz_1e21_V_per_m2": -3.84, "asymmetry": 0.37, "Vzz_axis": "along c", "isotope": "101Ru", "quadrupole_coupling_size_MHz": 42.7, "highest_NQR_line_MHz": 12.5}}}, "structure": {"cell": {"a": 4.756, "c": 4.347}, "sites": [["Ta", "1a", 0, 0, 0], ["Ru", "2c", "1/3", "2/3", 0], ["Ru", "3g", 0.3466, 0, 0.5]], "relaxed_in": "r²SCAN", "starting_structure": "a calculated one from the Alexandria database"}, "ground_state": {"method": "r²SCAN", "program": "dft", "energy_above_hull_meV_per_atom": 75, "magnetic_order": "none"}, "notes_on_the_results": {"notes": ["By Löwdin's projections, Ru1's d orbitals hold 7.24 electrons, and dxy + dx²−y² − (dxz + dyz)/2 − dz² is +0.09, with z along the axis of Vzz; Ru2's d orbitals hold 7.23 electrons, and dxy + dx²−y² − (dxz + dyz)/2 − dz² is −0.08, with z along the axis of Vzz. These counts move charge from anions to cations, so they compare only between sites with like neighbours, and to about 0.03 electron. A positive imbalance makes Vzz more positive, but uneven p orbitals, which aren't counted, often outweigh it.", "At Ta, a coarser mesh of k-points may change the gradient by up to a quarter, or by 0.04 × 10²¹ V/m² where it is small."]}, "run_times": {"this_property": ["r²SCAN single point with electric field gradients, 2 runs (6 atoms): 41 s (2,940 k-points) and 70 s (5,491 k-points) on 4 vCPUs (Intel Xeon).", "r²SCAN single point (6 atoms, 1,452 k-points): 15 s on 4 vCPUs (AMD EPYC).", "Together these used 8.4 vCPU-minutes."]}}